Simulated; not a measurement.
{"formula": "CuInP2S6", "space_group": "Cc", "property": "Seebeck coefficient against doping and temperature", "of": {"carriers": "holes"}, "method": {"name": "Boltzmann equation at a constant relaxation time, on HSE06's bands with spin–orbit coupling, as our own script fitted them to its levels and r²SCAN's", "program": "The DFT code and BoltzTraP2 26.3.1", "known_error": "In our only tests with gaps over 1 eV in r²SCAN, on three oxides and TiCoSb, whose gaps reach 2.2 eV, it fell short of all 14 measured coefficients, typically by a third. Our checks add no k-points between the lines that a note describes, so a value can occasionally be off by several times what they show, above all where many bands cross near an edge, as in a supercell."}, "notes": ["Each mass is that of one parabolic band with as many holes and the same conductivity or Seebeck coefficient.", "The values without an axis are for grains of all orientations side by side. In so low a symmetry the axes are the conductivity's principal ones, which are found anew at each doping and temperature.", "While one sign of carrier conducts, the coefficient depends on how the relaxation time changes with energy, and not on its length. The second set of values has scattering in proportion to the density of states, which in doped crystals missed measurements by more, nearly always falling short, and sometimes had the wrong sign.", "Doping only moves the Fermi level in the static crystal's bands, which is crude at 10²¹ per cm³. Phonon drag and polarons are left out, and whether the crystal can be so doped or so heated isn't calculated.", "The remaining notes are on the crystal's structure and ground state.", "r²SCAN+rVV10 puts Cu's and Ag's filled d levels too high, so such a compound's gap is typically 0.6 to 1.1 eV too narrow, and can close."], "caution": "Some of these results are doubtful; see the notes after them.", "structure": {"cell": {"a": 6.092, "b": 10.552, "c": 13.259, "beta": 98.86}, "sites": [["Cu", "4a", 0, 0.0852, 0], ["In", "4a", 0.0405, 0.2483, 0.6358], ["P", "4a", 0.0101, 0.418, 0.0356], ["P", "4a", 0.0626, 0.4172, 0.206], ["S", "4a", 0.1343, 0.4137, 0.4914], ["S", "4a", 0.1741, 0.0971, 0.4891], ["S", "4a", 0.1786, 0.2659, 0.9888], ["S", "4a", 0.396, 0.4245, 0.2485], ["S", "4a", 0.4016, 0.073, 0.2442], ["S", "4a", 0.4282, 0.2469, 0.7451]], "relaxed_in": "r²SCAN+rVV10", "starting_structure": "a calculated one from the Open Quantum Materials Database"}, "values": {"net_doping_per_cm3": [1e+18, 1e+19, 1e+20, 1e+21], "seebeck_coefficient_microvolt_per_K": {"300 K": [690, 492, 297, 121], "600 K": [766, 567, 370, 176], "900 K": [798, 600, 401, 203]}, "seebeck_coefficient_with_scattering_by_density_of_states_microvolt_per_K": {"300 K": [622, 424, 235, 86], "600 K": [722, 524, 327, 143], "900 K": [766, 568, 370, 176]}, "seebeck_coefficient_by_axis_microvolt_per_K": {"best conducting": {"300 K": [684, 486, 291, 117], "600 K": [762, 564, 366, 173], "900 K": [795, 597, 399, 201]}, "second": {"300 K": [701, 503, 306, 125], "600 K": [770, 572, 373, 178], "900 K": [799, 601, 402, 203]}, "third": {"300 K": [663, 465, 273, 120], "600 K": [768, 569, 373, 187], "900 K": [null, null, null, null]}}, "conductivity_over_relaxation_time_1e18_per_ohm_m_s": {"300 K": [0.021, 0.21, 2.1, 19], "600 K": [0.017, 0.17, 1.7, 16], "900 K": [0.014, 0.14, 1.4, 13]}, "conductivity_over_relaxation_time_by_axis_1e18_per_ohm_m_s": {"best conducting": {"300 K": [0.033, 0.33, 3.3, 29], "600 K": [0.027, 0.26, 2.6, 24], "900 K": [0.021, 0.21, 2.1, 20]}, "second": {"300 K": [0.027, 0.27, 2.7, 26], "600 K": [0.024, 0.24, 2.4, 22], "900 K": [0.02, 0.2, 1.9, 18]}, "third": {"300 K": [0.0026, 0.026, 0.25, 2.0], "600 K": [0.002, 0.02, 0.19, 1.8], "900 K": [null, null, null, null]}}, "fermi_level_below_the_valence_band_top_eV": {"300 K": [-0.14, -0.08, -0.01, 0.07], "600 K": [-0.34, -0.22, -0.1, 0.04], "900 K": [-0.56, -0.38, -0.2, -0.01]}, "conductivity_mass_in_electron_masses": {"300 K": [1.3, 1.3, 1.4, 1.5], "600 K": [1.6, 1.6, 1.6, 1.8], "900 K": [2.0, 2.0, 2.0, 2.1]}, "seebeck_mass_in_electron_masses": {"300 K": [4.6, 4.6, 4.6, 4.5], "600 K": [4.1, 4.1, 4.1, 3.9], "900 K": [3.5, 3.5, 3.5, 3.3]}, "highest_power_factor_over_relaxation_time_1e10_W_per_m_K2_s": {"300 K": 29, "600 K": 49, "900 K": 54}, "doping_at_that_power_factor_per_cm3": {"300 K": 6e+20, "600 K": 1e+21, "900 K": 1e+21}, "seebeck_coefficient_at_that_power_factor_microvolt_per_K": {"300 K": 156, "600 K": 179, "900 K": 203}, "gap_of_these_bands_eV": 2.67}, "ground_state": {"method": "r²SCAN+rVV10", "program": "dft", "energy_above_hull_meV_per_atom": 1, "magnetic_order": "none"}, "notes_on_the_results": {"notes": ["The bands are r²SCAN's, corrected by a fit to HSE06's own levels at 36 k-points. Near the edges the fit misses a point that is left out of it by about 6 meV, on average.", "The bands have a gap of 2.67 eV, against a gap of 1.90 eV in r²SCAN with spin–orbit coupling.", "The sums count the calculated bands' states within 1.2 eV of the band edges, with BoltzTraP2's limit on the Fermi function's argument (fd._FD_XMAX) set to 60. For the second set, our script finds the mean squared velocity at each energy in bins of 0.005 meV, on up to eight randomly shifted k-meshes.", "BoltzTraP2 interpolated the bands from 344 k-points that symmetry leaves distinct, and misses further points near the edges by about 4 meV. The crystal's lattice planes lie up to 13.1 Å apart, so each k-point near a band edge was put on a line of 12 across the zone, at right angles to those planes. As a check, the sums were repeated with lines of half as many, and with a Fourier series that is smoother from one line to the next, each time with other random shifts. That changes the given tables of Seebeck coefficients and conductivities by 5% or less, with a coefficient's size taken as at least 86 μV/K and at most 500. Any that it changes by over 5%, or doesn't give, is null, as is an axis's coefficient wherever its conductivity is. So is any mass or power factor that rests on one, or itself changes by over 10%, or whose best doping isn't settled.", "The highest power factor is sought among the dopings of 10¹⁷ to 10²¹ per cm³ that give the coefficient the carriers' own sign, and leave the Fermi level within 0.5 eV of the gap. At 900 K it is still rising at one of those limits."]}, "run_times": {"this_property": ["r²SCAN single point (20 atoms, 32 k-points): 17 s on 4 vCPUs (AMD EPYC).", "r²SCAN single point (20 atoms, 108 k-points): 17 s on 16 vCPUs (AMD EPYC).", "r²SCAN single point with band energies (20 atoms, 32 k-points, bands at 80 k-points): 25 s on 16 vCPUs (AMD EPYC).", "r²SCAN single point with band energies (20 atoms, 32 k-points, bands at 5 k-points): 21 s on 4 vCPUs (AMD EPYC).", "r²SCAN+SOC single point with band energies, 9 runs (20 atoms, 32 k-points): from 27 s (bands at 22 k-points) to 3.6 min (bands at 70 k-points) on 16 vCPUs, summing to 15 min.", "Gaussian-process model of a hybrid's correction to the bands, 3 runs: 1 to 3 s each on 4 vCPUs (AMD EPYC), summing to 6 s.", "HSE06+SOC single point with band energies, 3 runs (20 atoms, 12 k-points, light settings): from 3.0 min (bands at 9 k-points) to 5.2 min (bands at 12 k-points) on 32 vCPUs (AMD EPYC), summing to 12 min.", "BoltzTraP2, band interpolation and Boltzmann transport, 3 runs (20 atoms, 36 bands): from 27 s to 40 s (both of those: 344 irreducible k-points) on 4 vCPUs (AMD EPYC), summing to 98 s.", "Together these used 10 vCPU-hours."]}}